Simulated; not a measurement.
{"formula": "SrPd4SnP2", "space_group": "P4/mmm", "property": "band gap", "method": {"name": "HSE06, without phonons or spin–orbit coupling, but for the values that name the coupling", "program": "dft", "known_error": "In our tests HSE06 closed several narrow gaps, of up to 0.3 eV, and an optical one of 0.75 eV. A zero can also be false where the real crystal has a lower symmetry."}, "structure": {"cell": {"a": 4.292, "c": 7.932}, "sites": [["Sr", "1a", 0, 0, 0], ["Pd", "4i", 0, 0.5, 0.2963], ["Sn", "1b", 0, 0, 0.5], ["P", "2h", 0.5, 0.5, 0.1435]], "relaxed_in": "r²SCAN", "starting_structure": "a calculated one from the Alexandria database"}, "values": {"band_gap_eV": 0.0, "band_gap_with_spin_orbit_eV": 0.0}, "ground_state": {"method": "r²SCAN", "program": "dft", "energy_above_hull_meV_per_atom": 49, "band_gap_eV": 0.0, "band_gap_with_spin_orbit_eV": 0.0, "magnetic_order": "none"}, "notes_on_the_results": {"notes": ["When HSE06 is made self-consistent with spin–orbit coupling, there is still no gap."]}, "run_times": {"this_property": ["HSE06 single point with band energies (8 atoms, 128 k-points, bands at 4 k-points): 21 s on 16 vCPUs (AMD EPYC).", "r²SCAN+SOC single point with band energies (8 atoms, 192 k-points, with a search for the band edges over many further k-points): 16 s on 16 vCPUs (AMD EPYC).", "HSE06+SOC single point with band energies (8 atoms, 128 k-points, bands at 2 k-points): 2.5 min on 16 vCPUs (AMD EPYC).", "Together these used 49 vCPU-minutes."]}}